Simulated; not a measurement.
{"reaction": "Bi(OEt)3 → Bi(OH)(OEt)2 + C2H4", "what": "Loss of an alkene from OEt in triethoxobismuth, in the gas", "ligands": {"OEt": "ethoxo", "OH": "hydroxo"}, "about": "Each species is calculated as one uncharged molecule in vacuum, in its lowest form found, whatever its form in a real solid, liquid or vapour. Molecules are chosen to fill series, and some have never been made.", "series": ["Loss of an alkene from OEt in M(OEt)3, in the gas", "Loss of an alkene from X in BiX3, in the gas"], "method": {"program": "The DFT code, in Gaussian basis sets, with all electrons and scalar relativity (X2C).", "structures": "Shapes, conformers and spins were searched with the learned potential OrbMol-v2. The lowest few of each spin were then relaxed in PBE0-D3(BJ), which also gave the harmonic vibrations. That used x2c-TZVPPall on C and H, and the energies' basis on other atoms.", "energies": "Single points on those structures, each with a search for lower electronic states, in x2c-TZVPPall (quadruple zeta from K on) with added diffuse functions, and with no counterpoise correction. Open shells are unrestricted, and so is a singlet where that lowers it. Each species has the spin that is lowest in ωB97M-V, which is the main method. ωB97M(2) is a double hybrid.", "CCSD(T)": "On restricted Hartree–Fock orbitals, in x2c-TZVPPall, plus MP2's change on going to x2c-QZVPPall with added diffuse functions. Hf to Hg instead have cc-pwCVTZ-PP and cc-pwCVQZ-PP, with core potentials. The valence is correlated, with any shells just under it, and the rest is frozen. It isn't extrapolated to a complete basis.", "thermal_terms": "An ideal gas at 1 bar, of rigid rotors with PBE0-D3(BJ)'s unscaled harmonic vibrations. The entropy of modes under about 100 cm⁻¹ is damped by Grimme's formula. Only one conformer counts, so entropies and free energies of floppy molecules are rough. All the methods share these terms, and the spin–orbit shift.", "charges_and_bond_orders": "Intrinsic charges and spin populations come from the DFT code's own form of intrinsic atomic orbitals, and bond orders are Wiberg–Mayer indices in similar orbitals.", "spin_orbit_coupling": "Its shift is that of self-consistent two-component PBE0, in a triple-zeta basis with spin–orbit core potentials on heavy atoms. A light degenerate radical has its first-order lowering instead, and a free F, Cl or Br atom has its hydride's shift plus that lowering (an atom's from the DFT code's built-in PBE atom)."}, "check_against_measurements": "This kind of step is unchecked, as the check had no such case. On 16 measured enthalpies of reductive elimination (of H2, CH4, SiH4 or a halogen, mostly from groups 13 and 14), ωB97M-V is off by a mean of 11 kJ/mol (3.7%), and passes the marks that were set beforehand.", "check_of_the_search": "Of 139 random reactions that were searched again, with 2.5 times the effort and other random starts, 0 of 263 species and 2 of 32 saddles came out over 4 kJ/mol lower. The largest fall in a barrier was 41 kJ/mol (13%). The reaction enthalpies moved by a mean of 0.1 kJ/mol (0.04%). That leaves out 1 whose repeat hadn't ended.", "products_less_reactants": {"enthalpy_at_298_K_kJ_per_mol": {"ωB97M-V": 54.1, "PBE0-D3(BJ)": 66.2, "r²SCAN-D4": 59.2, "ωB97M(2)": 56.8, "CCSD(T)": 51.8}, "agreement": "The 5 values agree on its sign. They span 14 kJ/mol, or 27% of ωB97M-V's.", "its_parts_kJ_per_mol": {"ωB97M-V electronic energy": 66.3, "spin–orbit shift": -0.1, "PBE0-D3(BJ) zero-point energy": -14.7, "heating to 298 K": 2.6}, "PBE0-D3(BJ)_entropy_at_298_K_J_per_mol_K": 160, "ωB97M-V_Gibbs_energy_at_1_bar_kJ_per_mol": {"298 K": 7, "500 K": -28, "700 K": -62}, "D3(BJ)_dispersion's_part_of_PBE0's_value_kJ_per_mol": 11.1}, "barrier": {"path": "One step, in the reactant's spin, in which a hydrogen moves from the alkyl group's second carbon to the ligand's donor atom, whose bond to that group breaks. No other mechanism was searched, and one may be faster.", "search": "It's the lowest found in 48 tries with the learned potential OrbMol-v2, refined in PBE0-D3(BJ). Only the potential's own saddle, which lies close by, was followed downhill to both sides.", "check_against_measurements": "This kind of step is unchecked, as the check had no such case. A check on 9 measured activation energies (of β-hydride elimination from alkyls of B, Al and Ga, and of the decay of SiH4, Si2H6 and GeH4) missed its marks, as only 5 gave a saddle in PBE0. With ωB97M-V added for such saddles, 9 of the same cases give one, and ωB97M-V is off by a mean of 10 kJ/mol (6.3%), and most on Si2H6, whose saddle lies under its products. Its changes between like molecules are 83% off, and too few are clear for a verdict.", "from_the_separate_reactants_to_the_saddle_without_tunnelling": {"enthalpy_at_298_K_kJ_per_mol": {"ωB97M-V": 252.8, "PBE0-D3(BJ)": 245.6, "r²SCAN-D4": 231.5, "ωB97M(2)": 251.3, "CCSD(T)": 251.9}, "agreement": "The 5 values agree on its sign. They span 21 kJ/mol, or 8% of ωB97M-V's.", "its_parts_kJ_per_mol": {"ωB97M-V electronic energy": 275.9, "spin–orbit shift": -1.7, "PBE0-D3(BJ) zero-point energy": -22.2, "heating to 298 K": 0.8}, "PBE0-D3(BJ)_entropy_at_298_K_J_per_mol_K": 5, "ωB97M-V_Gibbs_energy_at_1_bar_kJ_per_mol": {"298 K": 251, "500 K": 250, "700 K": 249}, "D3(BJ)_dispersion's_part_of_PBE0's_value_kJ_per_mol": 0.6}, "saddle_in_PBE0-D3(BJ)": {"imaginary_wavenumber_cm⁻¹": 1815, "breaking": [{"bond": "C–H", "length_Å": 1.446, "order": 0.37}, {"bond": "O–C", "length_Å": 1.816, "order": 0.52}], "forming": [{"bond": "O–H", "length_Å": 1.213, "order": 0.43}], "moving_hydrogen's_intrinsic_charge_e": 0.34, "centre's_intrinsic_charge_e": 1.42, "atoms_Å": "Bi 0.000 0.000 0.000; C -2.584 3.158 -1.378; C -2.230 1.715 -1.105; O -0.827 1.592 -0.994; H -2.253 3.797 -0.557; H -3.664 3.272 -1.491; H -2.102 3.503 -2.294; H -2.597 1.075 -1.917; H -2.727 1.377 -0.186; C -2.410 1.504 3.243; C -1.155 1.403 2.408; O -1.174 0.187 1.691; H -3.295 1.496 2.603; H -2.478 0.661 3.932; H -2.413 2.429 3.824; H -1.099 2.264 1.726; H -0.272 1.451 3.061; C -3.574 -1.919 -1.188; C -2.834 -2.101 0.003; O -1.292 -1.454 -0.705; H -2.245 -1.418 -1.456; H -4.298 -1.115 -1.227; H -3.779 -2.783 -1.807; H -2.459 -3.081 0.271; H -2.941 -1.415 0.835"}}, "rates": {"method": "Transition-state theory for this one path, with no tunnelling or recrossing. It's capped where the step or its reverse would outrun the collisions of hard spheres 5 Å across. It's the forward rate alone, in the high-pressure limit, so a small molecule at a reactor's pressure can be far slower, and a surface far faster. The rates aren't checked against measurements, and an error of 10 kJ/mol changes one 8-fold at 300 °C. The methods share their entropies, whose error can be tenfold too, and isn't in the spread.", "200 °C": {"log10_of_the_rate_per_s": {"ωB97M-V": -14.6, "PBE0-D3(BJ)": -13.8, "r²SCAN-D4": -12.3, "ωB97M(2)": -14.5, "CCSD(T)": -14.5}, "spread_across_methods_in_powers_of_ten": 2.4, "in_ωB97M-V": {"set_by": "the saddle", "ΔH_kJ_per_mol": 254, "log10_of_the_prefactor_of_exp(−ΔH/RT)_per_s": 13.4}}, "300 °C": {"log10_of_the_rate_per_s": {"ωB97M-V": -9.7, "PBE0-D3(BJ)": -9.0, "r²SCAN-D4": -7.7, "ωB97M(2)": -9.5, "CCSD(T)": -9.6}, "spread_across_methods_in_powers_of_ten": 1.9, "in_ωB97M-V": {"set_by": "the saddle", "ΔH_kJ_per_mol": 254, "log10_of_the_prefactor_of_exp(−ΔH/RT)_per_s": 13.5}}, "400 °C": {"log10_of_the_rate_per_s": {"ωB97M-V": -6.2, "PBE0-D3(BJ)": -5.6, "r²SCAN-D4": -4.5, "ωB97M(2)": -6.1, "CCSD(T)": -6.1}, "spread_across_methods_in_powers_of_ten": 1.7, "in_ωB97M-V": {"set_by": "the saddle", "ΔH_kJ_per_mol": 255, "log10_of_the_prefactor_of_exp(−ΔH/RT)_per_s": 13.6}}}, "species": [{"species": "Bi(OEt)3", "name": "triethoxobismuth", "formula": "C6H15BiO3", "spin": "singlet", "starts_relaxed": {"by the learned potential": 64, "by DFT, until clearly higher": 3}, "in_PBE0-D3(BJ)": {"bonds_to_the_centre": [{"ligand": "OEt", "count": 2, "distances_Å": {"Bi–O": 2.055}, "bond_order": 0.74, "relaxed_force_constant_N_per_m": 265, "ligand's_intrinsic_charge_e": -0.49}, {"ligand": "OEt", "count": 1, "distances_Å": {"Bi–O": 2.044}, "bond_order": 0.77, "relaxed_force_constant_N_per_m": 271, "ligand's_intrinsic_charge_e": -0.48}], "angles_degrees": {"O–Bi–O": [94, 96, 100]}, "centre's_charge_e": {"intrinsic": 1.47, "Bader": 1.81}, "dipole_moment_D": 1.07, "highest_filled_level_eV": -7.34, "orbital_gap_eV": 6.52, "zero_point_energy_kJ_per_mol": 550.2, "entropy_at_298_K_J_per_mol_K": 525, "strongest_harmonic_infrared_bands_[cm⁻¹,km/mol]": [[1088, 216], [1121, 111], [1137, 172], [1409, 98], [2995, 109]], "atoms_Å": "Bi 0.000 0.000 0.000; C -1.670 3.703 -1.586; C -1.703 2.378 -0.861; O -0.399 1.835 -0.834; H -1.000 4.400 -1.080; H -2.669 4.145 -1.620; H -1.315 3.569 -2.609; H -2.394 1.690 -1.364; H -2.082 2.523 0.159; C -1.569 2.221 3.231; C -0.345 1.808 2.445; O -0.532 0.510 1.922; H -2.448 2.258 2.585; H -1.766 1.507 4.033; H -1.426 3.210 3.674; H -0.153 2.538 1.648; H 0.535 1.810 3.101; C -3.096 -1.811 1.450; C -2.946 -0.747 0.387; O -1.774 -0.942 -0.380; H -3.077 -2.806 1.001; H -4.043 -1.690 1.982; H -2.285 -1.737 2.176; H -2.954 0.241 0.859; H -3.790 -0.781 -0.311"}}, {"species": "Bi(OH)(OEt)2", "name": "diethoxo(hydroxo)bismuth", "formula": "C4H11BiO3", "spin": "singlet", "starts_relaxed": {"by the learned potential": 56, "by DFT, until clearly higher": 3}, "in_PBE0-D3(BJ)": {"bonds_to_the_centre": [{"ligand": "OH", "count": 1, "distances_Å": {"Bi–O": 2.046}, "bond_order": 0.78, "relaxed_force_constant_N_per_m": 288, "ligand's_intrinsic_charge_e": -0.49}, {"ligand": "OEt", "count": 1, "distances_Å": {"Bi–O": 2.051}, "bond_order": 0.74, "relaxed_force_constant_N_per_m": 271, "ligand's_intrinsic_charge_e": -0.49}, {"ligand": "OEt", "count": 1, "distances_Å": {"Bi–O": 2.063}, "bond_order": 0.72, "relaxed_force_constant_N_per_m": 261, "ligand's_intrinsic_charge_e": -0.49}], "angles_degrees": {"O–Bi–O": [88, 95, 100]}, "centre's_charge_e": {"intrinsic": 1.47, "Bader": 1.8}, "dipole_moment_D": 1.99, "highest_filled_level_eV": -7.52, "orbital_gap_eV": 6.61, "zero_point_energy_kJ_per_mol": 401.3, "entropy_at_298_K_J_per_mol_K": 466, "strongest_harmonic_infrared_bands_[cm⁻¹,km/mol]": [[325, 83], [494, 86], [852, 83], [1092, 184], [1134, 132]], "atoms_Å": "Bi 0.000 0.000 0.000; O -0.447 -0.505 1.932; H 0.325 -0.930 2.319; C 0.933 2.806 2.515; C 1.699 2.055 1.449; O 0.901 1.816 0.308; H 1.581 3.036 3.365; H 0.544 3.743 2.114; H 0.094 2.206 2.874; H 2.567 2.640 1.122; H 2.092 1.117 1.864; C 2.772 -0.892 -2.023; C 2.903 -0.742 -0.521; O 1.733 -1.107 0.174; H 2.467 -1.907 -2.283; H 2.032 -0.195 -2.427; H 3.721 -0.677 -2.519; H 3.699 -1.398 -0.153; H 3.197 0.287 -0.278"}}, {"species": "C2H4", "name": "ethylene", "formula": "C2H4", "smiles": "C=C", "spin": "singlet"}], "run_times": ["search over shapes, conformers and spins, with the learned potential OrbMol-v2, 3 runs (6 to 25 atoms): 14 to 489 s each on 4 vCPUs (AMD EPYC).", "PBE0-D3(BJ) relaxations and vibrations, in the DFT code (25 atoms): 447 s on 16 vCPUs (AMD EPYC).", "single points in four functionals, with PBE0's charges and bond orders, in the DFT code, 2 runs (25 atoms): 149 to 162 s each on 16 vCPUs (AMD EPYC).", "PBE0-D3(BJ) relaxations and vibrations, in the DFT code (19 atoms): 523 s on 8 vCPUs (AMD EPYC).", "single points in four functionals, with PBE0's charges and bond orders, in the DFT code (19 atoms): 180 s on 8 vCPUs (AMD EPYC).", "PBE0-D3(BJ) relaxations and vibrations, in the DFT code (6 atoms): 10 s on 4 vCPUs (AMD EPYC).", "single points in four functionals, with PBE0's charges and bond orders, in the DFT code (6 atoms): 17 s on 4 vCPUs (AMD EPYC).", "PBE0 single points without and with spin–orbit coupling, in the DFT code, 3 runs (19 to 25 atoms): 18 to 26 s each on 8 vCPUs (AMD EPYC).", "CCSD(T) in a triple-zeta basis, and MP2 in a quadruple-zeta one, in the DFT code (25 atoms): 35 s on one H100.", "CCSD(T) in a triple-zeta basis, and MP2 in a quadruple-zeta one, in the DFT code (19 atoms): 283 s on 32 vCPUs (AMD EPYC).", "PBE0 single points without and with spin–orbit coupling, in the DFT code (6 atoms): 3 s on 4 vCPUs (AMD EPYC).", "CCSD(T) in a triple-zeta basis, and MP2 in a quadruple-zeta one, in the DFT code (6 atoms): 5 s on 4 vCPUs (AMD EPYC).", "search for the saddle point, with the learned potential OrbMol-v2 (25 atoms): 748 s on 4 vCPUs (AMD EPYC).", "PBE0-D3(BJ) saddle search and vibrations, in the DFT code (25 atoms): 184 s on 16 vCPUs (AMD EPYC).", "CCSD(T) in a triple-zeta basis, and MP2 in a quadruple-zeta one, in the DFT code (25 atoms): 30 s on one H200."]}